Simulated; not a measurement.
{"material": "amorphous Hf₅₄Al₂₃Sr₂₃ oxide", "nominal_atomic_percent": {"Al": 8.66, "Hf": 20.34, "O": 62.34, "Sr": 8.66}, "how_its_cells_were_made": "The learned potential PET-MAD-S 1.6 cooled 6 melts of about 99 atoms (starting temperature 4300 to 4500 K) at 94 to 99 K/ps, with its pressure corrected to DFT's, to 45% of their starting temperature, and then to 300 K in a few ps. VASP, in r²SCAN+rVV10 without spin, then relaxed each glass's atoms and volume at 0 K. Springs kept the hot anions from pairing. So fast a quench leaves more disorder than a real glass has, and the composition may really crystallise or unmix.", "cell": "Number 5 of 6. One cell's values scatter about the glass's.", "atoms_in_the_cell": {"Al": 8, "Hf": 20, "O": 61, "Sr": 9}, "structure": {"method": "A learned potential's quench, last relaxed in r²SCAN+rVV10 by our DFT code.", "cubic_cell_side_angstrom": 10.945, "positions_angstrom": {"Al": [[8.31, 1.64, 7.18], [0.83, 2.16, 9.25], [6.78, 9.95, 6.58], [10.87, 7.34, 3.19], [4.36, 8.57, 5.72], [0.14, 10.94, 1.77], [1.3, 9.11, 5.36], [0.18, 7.98, 8.19]], "Hf": [[1.94, 5.1, 9.2], [6.32, 5.34, 6.49], [4.55, 7.93, 8.7], [8.93, 8.4, 1.19], [3.57, 2.53, 10.54], [7.72, 7.86, 9.13], [4.6, 0.49, 4.4], [9.87, 10.39, 9.42], [2.97, 8.91, 2.99], [8.96, 4.16, 8.48], [8.62, 5.1, 3.08], [5.23, 3.18, 2.32], [8.31, 10.29, 3.71], [7.46, 2.44, 4.41], [10.54, 4.36, 5.69], [10.71, 1.05, 6.1], [10.31, 5.58, 0.11], [5.6, 2.23, 7.55], [3.0, 5.35, 1.57], [1.66, 2.7, 3.07]], "O": [[4.34, 1.18, 6.41], [1.51, 9.91, 2.09], [3.5, 8.81, 7.21], [0.8, 7.92, 6.56], [8.0, 9.41, 5.48], [1.24, 4.75, 6.81], [2.92, 1.55, 3.97], [9.51, 0.38, 2.54], [0.68, 9.51, 8.95], [4.72, 1.58, 9.19], [0.1, 10.32, 5.21], [3.87, 9.26, 9.96], [7.09, 3.2, 6.2], [2.41, 3.19, 8.85], [9.4, 8.38, 8.09], [7.36, 9.33, 2.12], [10.77, 7.17, 1.45], [5.48, 9.83, 5.41], [6.0, 7.39, 10.11], [6.83, 0.65, 7.11], [8.98, 7.1, 10.53], [5.19, 6.96, 6.51], [3.77, 4.61, 10.55], [4.82, 4.08, 7.03], [7.3, 3.49, 2.53], [8.76, 1.13, 5.28], [10.37, 9.83, 0.5], [5.03, 5.15, 2.02], [9.56, 8.55, 3.27], [10.92, 3.92, 9.42], [8.07, 9.56, 10.27], [1.44, 5.3, 0.27], [8.64, 4.48, 10.44], [2.9, 9.82, 4.93], [3.18, 7.36, 1.65], [10.26, 5.96, 4.18], [2.09, 4.74, 3.3], [1.06, 1.36, 7.59], [4.45, 10.21, 2.69], [10.02, 4.47, 1.77], [9.42, 0.31, 7.63], [7.98, 6.57, 1.9], [0.45, 6.65, 9.31], [7.6, 2.64, 8.58], [9.74, 2.85, 7.01], [10.32, 1.29, 9.95], [2.06, 1.29, 10.34], [9.12, 3.6, 4.37], [4.03, 7.61, 4.29], [6.7, 0.62, 3.71], [9.47, 5.42, 6.96], [5.3, 2.57, 4.18], [0.61, 2.61, 4.93], [7.29, 5.73, 8.24], [0.58, 1.71, 1.79], [5.4, 2.05, 0.73], [3.19, 6.48, 8.57], [3.2, 3.1, 1.66], [6.41, 8.89, 7.93], [7.24, 5.79, 4.69], [1.33, 7.91, 4.02]], "Sr": [[6.0, 7.32, 3.03], [9.22, 7.53, 5.78], [9.21, 2.37, 0.91], [5.68, 10.4, 0.46], [2.92, 10.86, 8.34], [2.66, 6.31, 5.88], [2.67, 2.87, 6.32], [1.63, 8.47, 0.01], [6.31, 5.15, 10.71]]}}, "density": {"method": "The volume that VASP's r²SCAN+rVV10 gave after the learned potential's quench.", "known_error": "It was 4% from the measured density (root mean square) in 45 oxide glasses and dense films.", "g_per_cm3": 7.03}, "thermal_conductivity": {"method": "Calculated by the harmonic theory of Allen and Feldman, in r²SCAN+rVV10 without spin, by our plane-wave PAW DFT code. That relaxed the cell's atoms again at its volume, to 0.003 eV/Å, and found its force constants by perturbation theory, at 500 eV and Γ. They were interpolated to 4×4×4 wavevectors, with the long-ranged forces of the Born charges. A mode's diffusivity sums its couplings to the others by the heat flux, and we gave that sum's delta function a Gaussian's standard deviation of 1.1 meV, which is four spacings of the lower half of the modes. The modes have Bose–Einstein statistics, and the structure is frozen at every temperature. Anharmonicity, the long free paths of sound waves, any electrons' heat and a film's interfaces are left out.", "known_error": "It usually reads low, and it failed its check on films. For about 55 bulk oxide glasses at room temperature, it gave a median 0.8 of the measured value, and 0.65 to 1.1 for eight in ten. About a quarter of those were measured as diffusivities, which we multiplied by our own heat capacities. For 19 oxide and nitride films the median was 0.8 too, but that range was 0.5 to 1.6, and it predicted the changes between one laboratory's films no better than assuming none. In–Zn and In–Ga–Zn oxides read 0.45 to 0.75, and no oxide of Hf or Zr could be checked. Other temperatures are nearly unchecked, and the cold values can be much lower still, as Si₃N₄'s was at 100 K.", "at_300_k_w_per_m_k": 0.71, "along_x_y_and_z_at_300_k_w_per_m_k": [0.731, 0.711, 0.687], "by_temperature_w_per_m_k": {"100 K": 0.36, "150 K": 0.489, "200 K": 0.587, "250 K": 0.658, "300 K": 0.71, "400 K": 0.775, "500 K": 0.812, "600 K": 0.834}}, "dielectric_response": {"method": "Perturbation theory in r²SCAN+rVV10 by our DFT code, on a shifted 2×2×2 mesh, with the ions' part from the harmonic modes at Γ. One soft mode can dominate that part in a cell.", "known_error": "These weren't themselves checked against measurements. In 356 oxide cells both constants were a median 2% above those of a method in VASP, whose static constant erred by about 25% against measured oxides. That one was 1.6 to 1.8 times too high for five of nine films with much La or Zr, and only 0.4 to 0.6 of the four highest measured constants, those of Nb₂O₅, SrTa₂O₆, LaLuO₃ and a bismuth borate.", "electronic_dielectric_constant": 3.68, "static_dielectric_constant": 19.4, "mean_born_charges_e": {"Al": 2.89, "Hf": 4.64, "O": -2.28, "Sr": 2.57}}, "run_times": ["r²SCAN+rVV10 relaxation, perturbation theory with a field and Allen–Feldman sums in our DFT code (98 atoms): 721 s on 16 vCPUs (AMD EPYC)."]}